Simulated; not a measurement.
{"material": "amorphous SiO₂/largely crystalline HfO₂ with an oxide layer of 75% Gd and 25% Be", "family": "dipole layers between amorphous silica and largely crystalline hafnia", "design": {"dopant": "Be", "codopant": "Gd", "share": 75}, "added_cations_1e14_per_cm2": {"Be": 1.81, "Gd": 5.44}, "method": "Learned potentials made this structure. NEP89 quenched the two films, and PET-MAD relaxed them, and then, with every mass set to 25 u, melted the middle of the stack at 5000 K, held it at 3200 K for 4.5 ps, cooled it to 1400 K in 9 ps and then to 100 K, and relaxed it. r²SCAN in VASP at 420 eV (PAW, Γ point, dipole correction) then relaxed it for up to 12 steps, towards 0.12 eV/Å. Atoms tagged 0 stayed where the potentials put them, and those tagged 2 moved as one body. A threshold shift is the vacuum step of a blank, which is the same stack with a layer of HfO₂, less this stack's. The learned potential is poor for open 4f shells, so it melted Y in place of Gd, and only the DFT relaxation tells the two apart. There Gd is trivalent, with its 4f electrons held in the core, so their levels are left out of the gap. Our DFT code has no PAW file of Eu, Gd or Yb with 4f in the core, so VASP calculated these cells. The undoped ones are our DFT code's.", "check_against_measurements": "This method missed its check: for six elements, differences between mean shifts were 0.32 V off, where 0.25 was allowed and predicting no change gives 0.44. That supports a large change's direction, and not its size. The other quantities are unchecked. No measured shift was compared for Be. Measured with Gd alone, in other stacks: about −0.35 V from a cap of unknown dose, though +0.11 V without the gate's silicon overlayer (Caraveo-Frescas et al., Applied Physics Letters, 2012).", "limits": "There is no silicon channel, gate metal or fixed charge, and the layer was put at the interface by hand. The potentials have no explicit long-range electrostatics. PET-MAD's energies favour large dipoles more than r²SCAN's do, so it probably exaggerates differences between layers. The slab's free faces can set its gap. The melt's height is fixed by an assumed volume for each oxide, which the added thickness mostly repeats.", "note": "This is one small glass. Its step scatters from glass to glass by 0.6 to 1.2 V, depending on the layer, so only the mean of many is a prediction. A state's shares are of its weight inside VASP's PAW spheres, and another division would give other shares.", "zero_of_the_shifts": "The blank only adds HfO₂ to HfO₂, which should shift nothing, yet its vacuum step lies 0.26 ± 0.05 V from that of the stack with no layer, for an unknown cause. So the zero of these shifts is unsure by about that much, and those from the blank were mostly more negative than the measured ones.", "threshold_shift_of_all_cells_V": {"mean": -0.339, "standard_error": 0.062, "cells": 125, "mean_from_the_stack_with_no_layer": -0.072}, "r2SCAN": {"vacuum_step_hafnia_less_silica_eV": -1.914, "slab_gap_eV": 4.06, "highest_filled_state_shares": {"O": 0.96, "Si": 0.01, "Hf": 0.0, "Gd": 0.03, "Be": 0.0}, "lowest_empty_state_shares": {"O": 0.15, "Si": 0.0, "Hf": 0.85, "Gd": 0.0, "Be": 0.0}, "threshold_shift_V": 0.619, "largest_force_left_eV_per_angstrom": 0.328, "dopants": {"Be": {"effective_coordination_number": 2.98, "oxygen_bond_angstrom": 1.537, "share_of_its_oxygens_on_Si": 0.17, "share_of_its_oxygens_on_Hf": 0.83}, "Gd": {"effective_coordination_number": 5.31, "oxygen_bond_angstrom": 2.292, "share_of_its_oxygens_on_Si": 0.63, "share_of_its_oxygens_on_Hf": 0.52}}, "Si_O_Si_bridges": 40, "oxygens_on_one_Si": 16, "O_O_bonds": 0}, "structure_from_the_learned_potentials": {"cell_angstrom": [10.5, 10.5, 29.0], "elements": "O O Si O O O O Si O O O Si O O O Si O Si Si O O O O O O O Si O Si Si O O O Si O O Si O Si O Si O O O O Si O O Si O Si O O O O Si O O Si O O Si Si O O Si Si O Si Si O O O O Hf O O O O O O O O O Hf Hf O Hf Hf O O Hf O Hf O O O Hf O Hf Hf O O O O O O Hf Hf O O O Hf Hf O O Hf O Hf O O Hf O O O Hf O O O O Hf Hf O Hf O O O Hf O O O O Hf Hf Gd O O Gd Be O Gd O O O Be O Gd O O Gd O O Gd", "tags": "1000100110000110010010110010011010101111100110011111001110000100111100112212111222122212111221121121212122212211121212112222122111122211211121211111111111111111111", "positions_angstrom": [[6.555, 9.155, 9.994], [10.329, 9.98, 5.585], [3.38, 1.358, 6.288], [6.757, 5.049, 8.482], [0.758, 9.238, 10.082], [6.169, 8.656, 5.785], [4.841, 9.188, 7.967], [3.963, 7.238, 11.036], [3.925, 0.57, 14.313], [3.032, 5.545, 5.36], [8.821, 7.913, 5.661], [7.364, 7.682, 6.328], [7.902, 3.769, 6.513], [8.649, 7.292, 10.129], [2.758, 2.421, 10.328], [0.332, 0.782, 6.404], [10.494, 8.426, 7.693], [4.002, 2.123, 9.336], [10.331, 9.633, 8.783], [9.469, 2.91, 8.509], [8.74, 1.067, 13.5], [4.723, 3.605, 9.109], [1.692, 2.223, 12.749], [4.873, 0.783, 9.825], [10.488, 4.592, 6.805], [1.016, 7.548, 5.394], [9.242, 2.693, 10.107], [3.54, 8.05, 6.022], [9.413, 3.357, 6.949], [0.368, 2.97, 16.083], [1.318, 4.42, 11.702], [0.295, 0.471, 8.007], [8.087, 1.81, 10.959], [10.304, 8.426, 6.063], [4.548, 6.169, 9.892], [1.853, 0.997, 5.968], [1.283, 8.608, 11.514], [8.494, 5.843, 12.591], [1.493, 2.841, 11.26], [1.269, 6.01, 14.596], [7.641, 1.845, 12.567], [9.912, 2.078, 6.081], [6.963, 6.157, 6.025], [6.378, 4.75, 11.052], [0.822, 4.826, 9.251], [3.625, 4.202, 6.126], [1.872, 6.428, 7.526], [2.292, 7.312, 11.136], [7.87, 8.443, 9.367], [4.154, 8.78, 10.513], [5.574, 4.91, 9.634], [0.148, 2.166, 10.66], [3.558, 1.579, 7.895], [3.666, 2.724, 5.437], [10.303, 1.499, 15.553], [5.092, 9.663, 9.527], [4.599, 6.816, 12.47], [4.324, 0.111, 5.821], [2.386, 6.914, 6.042], [5.187, 4.408, 6.494], [7.48, 7.823, 7.928], [7.778, 4.626, 11.841], [4.714, 9.126, 6.366], [2.556, 3.998, 7.35], [0.08, 7.723, 12.188], [8.769, 0.914, 15.152], [4.879, 1.914, 13.961], [4.236, 3.142, 13.195], [6.7, 4.818, 6.871], [1.29, 4.928, 7.761], [8.91, 4.208, 10.694], [8.801, 9.788, 9.193], [6.415, 5.778, 23.576], [1.165, 8.532, 21.815], [2.455, 6.514, 16.17], [1.157, 5.804, 21.624], [4.662, 10.382, 17.67], [8.77, 9.868, 15.532], [5.076, 2.49, 15.524], [4.669, 8.533, 21.803], [4.668, 0.558, 21.618], [6.416, 0.527, 23.571], [10.403, 4.198, 19.86], [2.913, 5.779, 23.569], [9.918, 9.651, 22.113], [8.164, 1.814, 23.208], [2.978, 5.413, 17.893], [8.164, 7.063, 23.205], [2.159, 9.349, 18.362], [6.464, 1.666, 19.283], [9.813, 4.137, 15.793], [4.665, 1.816, 23.202], [4.664, 3.282, 21.813], [4.648, 0.834, 19.485], [3.544, 8.08, 17.397], [9.915, 8.216, 23.64], [3.257, 9.826, 19.931], [8.202, 8.104, 19.636], [6.413, 8.219, 23.627], [5.65, 8.543, 17.982], [4.665, 7.068, 23.197], [1.392, 7.728, 19.113], [6.413, 2.968, 23.637], [6.943, 5.259, 15.591], [1.161, 3.279, 21.812], [9.912, 5.774, 23.576], [8.171, 8.528, 21.815], [3.961, 9.506, 15.698], [9.91, 4.398, 22.105], [9.912, 2.966, 23.633], [3.178, 2.091, 19.028], [0.927, 0.439, 18.752], [9.124, 5.635, 17.088], [2.912, 4.4, 22.105], [8.071, 3.926, 17.871], [2.918, 8.218, 23.626], [1.229, 5.767, 19.245], [9.918, 0.526, 23.584], [7.89, 2.914, 19.574], [9.112, 6.514, 18.899], [2.912, 2.968, 23.632], [2.918, 9.651, 22.101], [8.171, 0.552, 21.627], [4.666, 5.803, 21.62], [0.985, 2.998, 17.621], [1.163, 1.815, 23.204], [2.92, 0.527, 23.569], [8.939, 7.241, 15.879], [3.759, 5.211, 15.379], [6.388, 9.255, 19.878], [4.736, 5.155, 19.328], [6.415, 4.4, 22.107], [8.162, 3.275, 21.812], [1.162, 7.065, 23.204], [2.789, 4.569, 20.059], [1.725, 9.686, 12.597], [8.162, 5.803, 21.623], [1.054, 2.391, 19.552], [2.112, 10.016, 16.279], [0.62, 5.922, 17.269], [1.16, 0.556, 21.623], [9.599, 9.439, 19.924], [6.422, 9.651, 22.102], [6.668, 3.517, 16.376], [10.336, 6.044, 10.631], [5.236, 3.93, 17.786], [5.76, 8.426, 15.909], [9.881, 6.76, 13.955], [10.022, 0.269, 19.319], [5.676, 6.769, 18.819], [5.315, 6.599, 14.522], [7.65, 3.434, 12.934], [3.401, 7.83, 14.845], [7.712, 8.644, 17.753], [8.378, 8.639, 16.326], [6.441, 4.318, 20.079], [1.607, 0.635, 14.111], [1.812, 3.004, 15.295], [9.578, 1.73, 19.584], [2.471, 4.312, 13.569], [7.718, 1.876, 15.859], [6.186, 1.331, 13.12], [3.337, 3.296, 16.963]]}, "structure_after_r2SCAN": {"cell_angstrom": [10.5, 10.5, 29.0], "elements": "O O Si O O O O Si O O O Si O O O Si O Si Si O O O O O O O Si O Si Si O O O Si O O Si O Si O Si O O O O Si O O Si O Si O O O O Si O O Si O O Si Si O O Si Si O Si Si O O O O Hf O O O O O O O O O Hf Hf O Hf Hf O O Hf O Hf O O O Hf O Hf Hf O O O O O O Hf Hf O O O Hf Hf O O Hf O Hf O O Hf O O O Hf O O O O Hf Hf O Hf O O O Hf O O O O Hf Hf Gd O O Gd Be O Gd O O O Be O Gd O O Gd O O Gd", "tags": "1000100110000110010010110010011010101111100110011111001110000100111100112212111222122212111221121121212122212211121212112222122111122211211121211111111111111111111", "positions_angstrom": [[6.545, 9.24, 9.978], [10.329, 9.98, 5.585], [3.38, 1.358, 6.288], [6.757, 5.049, 8.482], [0.715, 9.161, 10.071], [6.169, 8.656, 5.785], [4.841, 9.188, 7.967], [3.948, 7.198, 10.877], [4.233, 0.798, 14.127], [3.032, 5.545, 5.36], [8.821, 7.913, 5.661], [7.364, 7.682, 6.328], [7.902, 3.769, 6.513], [8.59, 7.363, 10.159], [2.704, 2.589, 10.247], [0.332, 0.782, 6.404], [10.494, 8.426, 7.693], [3.959, 2.158, 9.334], [10.331, 9.633, 8.783], [9.469, 2.91, 8.509], [9.067, 1.234, 13.319], [4.723, 3.605, 9.109], [1.932, 2.31, 12.667], [4.785, 0.797, 9.855], [10.488, 4.592, 6.805], [1.016, 7.548, 5.394], [9.287, 2.87, 10.1], [3.54, 8.05, 6.022], [9.413, 3.357, 6.949], [0.892, 3.336, 15.72], [1.251, 4.568, 11.781], [0.295, 0.471, 8.007], [8.133, 1.953, 10.849], [10.304, 8.426, 6.063], [4.551, 6.184, 9.72], [1.853, 0.997, 5.968], [1.335, 8.546, 11.472], [8.071, 6.084, 12.664], [1.509, 2.994, 11.284], [1.788, 6.33, 14.362], [7.88, 1.95, 12.469], [9.912, 2.078, 6.081], [6.963, 6.157, 6.025], [6.335, 4.734, 11.013], [0.865, 4.735, 9.252], [3.625, 4.202, 6.126], [1.872, 6.428, 7.526], [2.284, 7.254, 10.918], [7.838, 8.498, 9.352], [4.179, 8.765, 10.506], [5.567, 4.901, 9.59], [0.147, 2.331, 10.733], [3.558, 1.579, 7.895], [3.666, 2.724, 5.437], [10.79, 1.867, 15.24], [5.068, 9.702, 9.516], [4.479, 6.586, 12.292], [4.324, 0.111, 5.821], [2.386, 6.914, 6.042], [5.187, 4.408, 6.494], [7.48, 7.823, 7.928], [7.726, 4.772, 11.817], [4.714, 9.126, 6.366], [2.556, 3.998, 7.35], [0.184, 7.627, 12.184], [9.291, 1.144, 14.958], [5.203, 2.09, 13.726], [4.582, 3.253, 12.865], [6.7, 4.818, 6.871], [1.29, 4.928, 7.761], [8.931, 4.407, 10.702], [8.795, 9.816, 9.154], [7.004, 6.052, 23.2], [1.754, 8.806, 21.439], [3.028, 6.798, 15.825], [1.746, 6.078, 21.248], [5.262, 10.642, 17.322], [9.525, 10.111, 15.345], [5.559, 2.742, 15.22], [5.258, 8.808, 21.428], [5.256, 0.833, 21.243], [7.004, 0.802, 23.195], [10.978, 4.486, 19.514], [3.501, 6.053, 23.194], [10.506, 9.926, 21.737], [8.752, 2.089, 22.832], [3.572, 5.731, 17.577], [8.753, 7.338, 22.83], [2.696, 9.573, 18.056], [7.014, 1.933, 18.932], [10.292, 4.482, 15.401], [5.254, 2.091, 22.826], [5.252, 3.556, 21.437], [5.207, 1.086, 19.116], [4.149, 8.361, 17.118], [10.504, 8.491, 23.264], [3.83, 10.088, 19.588], [8.748, 8.449, 19.296], [7.002, 8.493, 23.251], [6.234, 8.799, 17.621], [5.254, 7.343, 22.821], [1.962, 7.956, 18.789], [7.002, 3.243, 23.261], [7.444, 5.466, 15.347], [1.75, 3.554, 21.436], [10.501, 6.049, 23.2], [8.76, 8.803, 21.439], [4.509, 9.726, 15.43], [10.499, 4.673, 21.73], [10.5, 3.241, 23.257], [3.704, 2.312, 18.689], [1.51, 0.701, 18.394], [9.687, 5.867, 16.968], [3.5, 4.674, 21.73], [8.648, 4.132, 17.553], [3.507, 8.492, 23.251], [1.865, 6.004, 18.936], [10.507, 0.8, 23.209], [8.454, 3.138, 19.253], [9.636, 6.828, 18.677], [3.501, 3.242, 23.257], [3.507, 9.925, 21.726], [8.759, 0.827, 21.252], [5.255, 6.078, 21.244], [1.466, 3.27, 17.281], [1.752, 2.089, 22.829], [3.508, 0.801, 23.193], [9.494, 7.386, 15.659], [4.331, 5.499, 15.079], [6.945, 9.556, 19.53], [5.341, 5.429, 18.967], [7.004, 4.674, 21.731], [8.75, 3.55, 21.437], [1.751, 7.34, 22.828], [3.409, 4.799, 19.707], [1.895, 9.637, 12.447], [8.751, 6.077, 21.248], [1.623, 2.635, 19.166], [2.614, 10.116, 16.025], [1.16, 6.093, 17.034], [1.749, 0.831, 21.248], [10.188, 9.734, 19.568], [7.01, 9.926, 21.726], [7.19, 3.719, 16.084], [10.403, 6.216, 10.403], [5.804, 4.175, 17.476], [6.318, 8.668, 15.569], [10.126, 6.337, 13.836], [10.607, 0.546, 18.946], [6.294, 7.044, 18.494], [5.968, 6.775, 14.131], [7.816, 3.534, 12.895], [3.995, 8.082, 14.537], [8.287, 8.92, 17.41], [9.053, 8.845, 16.036], [7.032, 4.577, 19.722], [1.929, 0.642, 13.936], [2.317, 3.504, 14.976], [10.156, 1.993, 19.23], [3.041, 4.778, 13.156], [8.203, 2.017, 15.719], [6.471, 1.345, 12.986], [3.855, 3.589, 16.609]]}, "run_times": ["melt and quench of 2 cells with the learned potential PET-MAD, 64 runs (163 atoms): 2,070 to 7,181 s each on 4 vCPUs (AMD EPYC, Intel Xeon).", "r²SCAN relaxation in VASP, 127 runs (163 atoms): 736 to 7,932 s each on 16 vCPUs (AMD EPYC, Intel Xeon).", "HSE06 single point in VASP, 4 runs (163 atoms): 1,262 to 3,246 s each on 16 vCPUs (AMD EPYC)."]}